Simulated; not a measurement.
{"formula": "BaAuSb", "space_group": "P6_3/mmc", "property": "Seebeck coefficient against doping and temperature", "of": {"carriers": "holes"}, "method": {"name": "Boltzmann equation at a constant relaxation time, on HSE06's bands with spin–orbit coupling, as our own script fitted them to its levels and r²SCAN's", "program": "The DFT code and BoltzTraP2 26.3.1", "known_error": "In our tests on five undoped semimetals at 300 K, it had the wrong sign in two, and missed the measured coefficients by 8 to 79 μV/K, while it gave another, Fe₂VAl, a false gap of about 1 eV. In later tests with the DFT code on ScAs and WSi₂, whose bands overlap by over 1 eV, it had the right signs, and missed their small coefficients by up to 7 μV/K. Our only test on a doped crystal whose bands overlap by over 0.1 eV in r²SCAN was Cu₃SbSe₄, which is really a semiconductor, and there it missed measured coefficients by up to 370 μV/K."}, "notes": ["BoltzTraP2 interpolated the bands from 149 k-points that symmetry leaves distinct, and misses further points near the edges by about 13 meV.", "Each mass is that of one parabolic band with as many holes and the same conductivity or Seebeck coefficient. Those are of the holes alone, and count the undoped crystal's own among them.", "The values without an axis are for grains of all orientations side by side.", "While one sign of carrier conducts, the coefficient depends on how the relaxation time changes with energy, and not on its length. The second set of values has scattering in proportion to the density of states, which in doped crystals missed measurements by more, nearly always falling short, and sometimes had the wrong sign. Among undoped semimetals it had the measured sign in CoSi, NbP, NbAs, TaAs and ScAs, but on r²SCAN's bands not in Fe₂VAl.", "Doping only moves the Fermi level in the static crystal's bands, which is crude at 10²¹ per cm³. Phonon drag and polarons are left out, and whether the crystal can be so doped or so heated isn't calculated."], "caution": "Some of these results are doubtful; see the notes after them.", "values": {"seebeck_coefficient_microvolt_per_K": null}, "structure": {"cell": {"a": 4.779, "c": 9.3}, "sites": [["Ba", "2a", 0, 0, 0], ["Au", "2c", "1/3", "2/3", 0.25], ["Sb", "2d", "1/3", "2/3", 0.75]], "relaxed_in": "r²SCAN+rVV10", "starting_structure": "a measured one from the Crystallography Open Database"}, "ground_state": {"method": "r²SCAN+rVV10", "program": "dft", "energy_above_hull_meV_per_atom": 0, "magnetic_order": "none"}, "notes_on_the_results": {"notes": ["The fit to HSE06's levels misses by more than our check allows. The interpolation misses further points near the edges by about 13 meV, which is more than our check allows. So the figures are only a guide, and aren't counted as this crystal's values.", "The bands are r²SCAN's, corrected by a fit to HSE06's own levels at 65 k-points. Near the edges the fit misses a point that is left out of it by about 57 meV, on average.", "The bands have an overlap of 0.03 eV, against an overlap of 0.25 eV in r²SCAN with spin–orbit coupling. A narrow gap or an overlap can change much with the method, and these results with it.", "Within 0.3 eV of their top, the valence bands have maxima at a point near k = (0.03, 0, 0) (one valley) and at Γ (one valley, 0.07 eV lower). Here k is in the reciprocal axes of the conventional cell. Near the valence band's top the fit misses one of HSE06's own levels by 223 meV, so a valley there may be only the fit's, and the holes' masses and coefficients may be well off. Near the conduction band's bottom the fit misses one of HSE06's own levels by 56 meV. Valleys with a barrier of under 15 meV between them count as one.", "If the real crystal has a gap, even HSE06 may leave it too narrow or closed, since the structure was relaxed without one, which can move the bonds that set it.", "The undoped crystal's own electrons and holes change the coefficient by 10 μV/K or more up to 10¹⁹ per cm³ at 300 K, up to 10¹⁹ at 600 K and up to 10²⁰ at 900 K, and the second set's often at heavier doping and lower temperature too. Those values, of which some even have their sign reversed, hang on the overlap, and on giving electrons and holes the same relaxation time.", "The undoped values hang on the overlap, and the coefficient above all on the assumption that electrons and holes have the same relaxation time.", "A null Seebeck coefficient at one doping is where the Fermi level would lie over 0.5 eV beyond the overlap, which wasn't calculated.", "The highest power factor is sought among the dopings of 10¹⁷ to 10²¹ per cm³ that give the coefficient the carriers' own sign, and leave the Fermi level within 0.5 eV of the overlap. At 300, 600 and 900 K its coefficient is under 100 μV/K in size, so the carriers' own conduction of heat would leave a poor thermoelectric.", "The remaining notes are on the crystal's structure and ground state.", "Learned potentials relaxed some other structures of this formula and put them higher, and DFT didn't calculate them, so one may still be lower."]}, "run_times": {"this_property": ["r²SCAN single point, 3 runs (6 atoms): from 8 s (75 k-points) to 12 s (726 k-points) on 4 vCPUs (AMD EPYC), summing to 29 s.", "r²SCAN single point with band energies, 3 runs (6 atoms, 320 k-points): from 8 s (bands at 21 k-points) to 19 s (bands at 114 k-points) on 4 vCPUs (AMD EPYC), summing to 39 s.", "r²SCAN single point with band energies (6 atoms, 320 k-points, bands at 309 k-points): 9 s on 16 vCPUs (AMD EPYC).", "r²SCAN+SOC single point with band energies, 6 runs (6 atoms, 405 k-points): from 11 s (bands at 5 k-points) to 49 s (bands at 123 k-points) on 16 vCPUs (AMD EPYC), summing to 2.0 min.", "Gaussian-process model of a hybrid's correction to the bands, 5 runs: 1 s each on 4 vCPUs, summing to 5 s.", "HSE06+SOC single point with band energies, 4 runs (6 atoms, 32 k-points, light settings): from 70 s to 2.0 min (both of those: bands at 13 k-points) on 16 vCPUs (AMD EPYC), summing to 6.2 min.", "BoltzTraP2, band interpolation and Boltzmann transport (6 atoms, 7 bands, 149 irreducible k-points): 10 s on 4 vCPUs (Intel Xeon).", "BoltzTraP2, band interpolation and search for valleys (6 atoms, 7 bands, 149 irreducible k-points): 11 s on 4 vCPUs (Intel Xeon).", "Together these used 2.3 vCPU-hours."]}}